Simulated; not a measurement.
{"material": "amorphous SiO₂/largely crystalline HfO₂ with an oxide layer of 75% Ba and 25% Yb", "family": "dipole layers between amorphous silica and largely crystalline hafnia", "design": {"dopant": "Yb", "codopant": "Ba", "share": 75}, "added_cations_1e14_per_cm2": {"Ba": 5.44, "Yb": 1.81}, "method": "Learned potentials made this structure. NEP89 quenched the two films, and PET-MAD relaxed them, and then, with every mass set to 25 u, melted the middle of the stack at 5000 K, held it at 3200 K for 4.5 ps, cooled it to 1400 K in 9 ps and then to 100 K, and relaxed it. r²SCAN in VASP at 420 eV (PAW, Γ point, dipole correction) then relaxed it for up to 12 steps, towards 0.12 eV/Å. Atoms tagged 0 stayed where the potentials put them, and those tagged 2 moved as one body. A threshold shift is the vacuum step of a blank, which is the same stack with a layer of HfO₂, less this stack's. The learned potential is poor for open 4f shells, so it melted Lu in place of Yb, and only the DFT relaxation tells the two apart. There Yb is trivalent, with its 4f electrons held in the core, so their levels are left out of the gap. Our DFT code has no PAW file of Eu, Gd or Yb with 4f in the core, so VASP calculated these cells. The undoped ones are our DFT code's.", "check_against_measurements": "This method missed its check: for six elements, differences between mean shifts were 0.32 V off, where 0.25 was allowed and predicting no change gives 0.44. That supports a large change's direction, and not its size. The other quantities are unchecked. No measured shift was compared for Ba. No measured shift was compared for Yb.", "limits": "There is no silicon channel, gate metal or fixed charge, and the layer was put at the interface by hand. The potentials have no explicit long-range electrostatics. PET-MAD's energies favour large dipoles more than r²SCAN's do, so it probably exaggerates differences between layers. The slab's free faces can set its gap. The melt's height is fixed by an assumed volume for each oxide, which the added thickness mostly repeats.", "note": "This is one small glass. Its step scatters from glass to glass by 0.6 to 1.2 V, depending on the layer, so only the mean of many is a prediction. A state's shares are of its weight inside VASP's PAW spheres, and another division would give other shares.", "zero_of_the_shifts": "The blank only adds HfO₂ to HfO₂, which should shift nothing, yet its vacuum step lies 0.26 ± 0.05 V from that of the stack with no layer, for an unknown cause. So the zero of these shifts is unsure by about that much, and those from the blank were mostly more negative than the measured ones.", "threshold_shift_of_all_cells_V": {"mean": -1.179, "standard_error": 0.086, "cells": 127, "mean_from_the_stack_with_no_layer": -0.911}, "r2SCAN": {"vacuum_step_hafnia_less_silica_eV": -1.349, "slab_gap_eV": 3.063, "highest_filled_state_shares": {"O": 0.97, "Si": 0.03, "Hf": 0.0, "Ba": 0.0, "Yb": 0.0}, "lowest_empty_state_shares": {"O": 0.15, "Si": 0.0, "Hf": 0.85, "Ba": 0.0, "Yb": 0.0}, "threshold_shift_V": 0.083, "largest_force_left_eV_per_angstrom": 0.183, "dopants": {"Ba": {"effective_coordination_number": 5.53, "oxygen_bond_angstrom": 2.698, "share_of_its_oxygens_on_Si": 0.47, "share_of_its_oxygens_on_Hf": 0.6}, "Yb": {"effective_coordination_number": 5.7, "oxygen_bond_angstrom": 2.261, "share_of_its_oxygens_on_Si": 0.5, "share_of_its_oxygens_on_Hf": 0.6}}, "Si_O_Si_bridges": 42, "oxygens_on_one_Si": 12, "O_O_bonds": 0}, "structure_from_the_learned_potentials": {"cell_angstrom": [10.5, 10.5, 30.0], "elements": "O O Si O O O O O O Si Si O Si Si Si O O O Si O O O Si O O O Si Si O O Si O O O Si O Si O O Si O O O O O Si O Si O Si Si O O Si Si Si O O O O O Si O O O O Si Si O O O O Hf O O Hf Hf O O Hf O O O Hf O O O O O O O O O Hf O O O Hf Hf O O Hf O Hf O O Hf O Hf O Hf O O O Hf O Hf Hf O O O O O Hf Hf O Hf Hf Hf Hf O O O O O O Hf O O O O Hf O O O O Ba O O Ba Yb O Ba O Ba Yb O Ba O Ba O", "tags": "01111011100000101111101111100001011011100010001001100011011011101101010121122121111122211211222211222111122221212111122222112112111111221122222211111111111111111", "positions_angstrom": [[4.499, 5.243, 8.311], [1.89, 2.81, 10.101], [5.134, 4.455, 11.82], [3.651, 4.798, 15.293], [2.752, 8.124, 12.129], [5.368, 9.921, 8.141], [4.833, 5.383, 13.131], [9.236, 0.176, 10.447], [9.296, 4.194, 16.21], [0.792, 3.009, 8.962], [7.914, 2.068, 6.687], [8.447, 5.785, 8.821], [2.76, 0.124, 5.947], [0.438, 2.083, 6.177], [7.887, 7.44, 8.714], [2.792, 8.955, 5.534], [1.005, 5.011, 15.055], [8.297, 8.176, 7.442], [9.878, 5.164, 15.038], [6.281, 7.222, 9.05], [0.107, 8.695, 11.446], [0.823, 3.657, 5.792], [4.026, 8.391, 11.103], [6.005, 1.178, 10.146], [8.047, 9.174, 12.32], [8.039, 2.291, 11.472], [1.254, 1.394, 13.193], [3.788, 9.513, 8.334], [1.086, 4.467, 8.243], [6.609, 2.054, 5.682], [2.963, 7.455, 6.364], [4.141, 6.921, 10.436], [4.731, 3.863, 6.057], [8.567, 7.973, 10.141], [5.224, 6.118, 9.532], [4.02, 1.155, 5.528], [2.291, 3.578, 11.483], [0.852, 7.863, 13.739], [5.345, 8.836, 11.944], [8.201, 5.135, 7.364], [9.337, 1.757, 5.934], [6.716, 5.608, 6.795], [10.37, 1.708, 12.318], [8.079, 3.522, 7.391], [2.84, 0.066, 7.566], [6.01, 0.874, 8.557], [6.014, 5.165, 10.648], [5.057, 2.26, 6.215], [9.622, 5.495, 6.593], [9.46, 1.691, 10.971], [6.501, 1.749, 11.559], [3.342, 8.028, 7.841], [1.396, 0.926, 5.487], [5.08, 5.308, 6.782], [1.31, 8.816, 12.537], [5.179, 5.205, 14.815], [7.493, 1.018, 7.878], [1.644, 10.352, 12.848], [5.798, 3.039, 12.211], [1.676, 6.366, 6.381], [1.449, 4.845, 12.017], [6.529, 9.488, 12.922], [9.914, 2.815, 9.869], [4.261, 6.503, 5.984], [3.587, 9.476, 9.972], [5.543, 6.614, 15.442], [0.707, 5.04, 6.731], [9.085, 9.171, 11.075], [0.707, 1.94, 7.759], [0.997, 1.548, 14.75], [5.08, 1.998, 7.828], [6.419, 0.629, 12.702], [8.96, 4.658, 22.974], [5.931, 7.3, 20.041], [7.919, 1.864, 17.232], [3.709, 2.071, 24.08], [7.209, 2.072, 24.082], [0.041, 9.921, 18.874], [5.458, 6.02, 24.455], [9.135, 0.225, 17.572], [9.332, 1.989, 19.644], [1.753, 1.911, 20.334], [4.258, 2.39, 19.655], [7.306, 8.888, 20.174], [0.205, 8.795, 22.698], [8.962, 3.216, 24.504], [3.708, 8.794, 22.695], [0.024, 1.724, 17.323], [2.441, 3.096, 17.442], [3.713, 6.072, 22.496], [3.528, 5.232, 18.715], [1.906, 4.793, 20.877], [7.203, 8.793, 22.697], [8.953, 9.907, 22.981], [7.207, 6.074, 22.496], [8.954, 0.772, 24.454], [1.944, 9.912, 20.81], [1.862, 8.814, 18.779], [5.456, 9.91, 22.984], [7.213, 3.544, 22.688], [1.958, 3.213, 24.498], [0.112, 0.704, 20.419], [0.441, 4.571, 18.733], [2.535, 3.482, 19.402], [5.47, 10.144, 20.741], [0.209, 6.074, 22.495], [5.461, 4.66, 22.973], [5.457, 0.775, 24.461], [0.206, 7.317, 24.084], [8.842, 10.036, 20.93], [3.707, 7.318, 24.084], [9.449, 9.444, 16.131], [8.953, 8.462, 24.509], [5.483, 4.867, 20.85], [0.274, 5.913, 20.286], [1.679, 9.653, 16.591], [7.278, 5.678, 20.271], [0.207, 2.071, 24.078], [1.956, 6.018, 24.451], [3.711, 3.542, 22.686], [1.957, 0.772, 24.451], [0.205, 0.823, 22.495], [3.775, 1.062, 15.871], [3.604, 0.591, 20.291], [7.203, 7.318, 24.085], [8.573, 7.275, 19.908], [9.288, 3.339, 18.02], [1.956, 9.905, 22.979], [0.589, 8.132, 15.834], [3.901, 6.564, 20.137], [2.489, 7.192, 15.559], [9.06, 4.849, 20.922], [9.588, 6.705, 15.465], [1.781, 7.272, 20.232], [3.715, 0.823, 22.497], [1.957, 8.461, 24.507], [1.975, 1.218, 16.548], [9.207, 4.71, 13.654], [7.204, 0.824, 22.498], [0.209, 3.543, 22.684], [5.454, 8.465, 24.513], [1.961, 4.657, 22.973], [8.957, 6.02, 24.453], [5.46, 3.218, 24.499], [2.375, 2.41, 12.618], [3.753, 4.115, 11.113], [6.854, 2.137, 20.332], [7.507, 9.678, 18.404], [3.708, 7.991, 18.729], [9.47, 5.509, 11.32], [2.412, 5.98, 13.773], [6.216, 4.012, 15.034], [8.185, 2.461, 14.506], [0.922, 7.277, 17.666], [5.167, 2.779, 16.992], [2.21, 5.451, 16.891], [7.629, 4.411, 18.726], [7.534, 7.535, 16.543], [6.41, 9.173, 14.453], [4.318, 9.019, 16.067], [2.966, 0.14, 18.478]]}, "structure_after_r2SCAN": {"cell_angstrom": [10.5, 10.5, 30.0], "elements": "O O Si O O O O O O Si Si O Si Si Si O O O Si O O O Si O O O Si Si O O Si O O O Si O Si O O Si O O O O O Si O Si O Si Si O O Si Si Si O O O O O Si O O O O Si Si O O O O Hf O O Hf Hf O O Hf O O O Hf O O O O O O O O O Hf O O O Hf Hf O O Hf O Hf O O Hf O Hf O Hf O O O Hf O Hf Hf O O O O O Hf Hf O Hf Hf Hf Hf O O O O O O Hf O O O O Hf O O O O Ba O O Ba Yb O Ba O Ba Yb O Ba O Ba O", "tags": "01111011100000101111101111100001011011100010001001100011011011101101010121122121111122211211222211222111122221212111122222112112111111221122222211111111111111111", "positions_angstrom": [[4.499, 5.243, 8.311], [1.864, 2.728, 10.099], [5.063, 4.414, 11.818], [3.462, 4.706, 15.302], [2.689, 8.118, 12.086], [5.368, 9.921, 8.141], [4.656, 5.302, 13.127], [9.138, 0.16, 10.383], [9.064, 4.106, 16.153], [0.792, 3.009, 8.962], [7.914, 2.068, 6.687], [8.447, 5.785, 8.821], [2.76, 0.124, 5.947], [0.438, 2.083, 6.177], [7.871, 7.433, 8.714], [2.792, 8.955, 5.534], [0.798, 4.884, 14.983], [8.278, 8.156, 7.436], [9.67, 5.016, 14.939], [6.268, 7.202, 9.055], [0.058, 8.755, 11.425], [0.823, 3.657, 5.792], [3.979, 8.38, 11.09], [5.965, 1.163, 10.142], [7.988, 9.188, 12.319], [7.998, 2.261, 11.444], [1.173, 1.349, 13.181], [3.788, 9.513, 8.334], [1.086, 4.467, 8.243], [6.609, 2.054, 5.682], [2.963, 7.455, 6.364], [4.096, 6.917, 10.41], [4.731, 3.863, 6.057], [8.52, 7.955, 10.154], [5.2, 6.115, 9.542], [4.02, 1.155, 5.528], [2.26, 3.499, 11.478], [0.774, 7.78, 13.667], [5.302, 8.806, 11.926], [8.201, 5.135, 7.364], [9.337, 1.757, 5.934], [6.716, 5.608, 6.795], [10.35, 1.63, 12.228], [8.079, 3.522, 7.391], [2.84, 0.066, 7.566], [6.01, 0.874, 8.557], [5.958, 5.166, 10.682], [5.057, 2.26, 6.215], [9.622, 5.495, 6.593], [9.41, 1.666, 10.914], [6.46, 1.732, 11.552], [3.342, 8.028, 7.841], [1.396, 0.926, 5.487], [5.08, 5.308, 6.782], [1.256, 8.792, 12.518], [4.98, 5.142, 14.811], [7.493, 1.018, 7.878], [1.61, 10.303, 12.913], [5.782, 3.029, 12.223], [1.676, 6.366, 6.381], [1.402, 4.768, 11.986], [6.458, 9.466, 12.926], [9.887, 2.812, 9.837], [4.261, 6.503, 5.984], [3.564, 9.48, 9.965], [5.285, 6.587, 15.389], [0.707, 5.04, 6.731], [9.023, 9.176, 11.064], [0.707, 1.94, 7.759], [0.794, 1.519, 14.71], [5.08, 1.998, 7.828], [6.341, 0.61, 12.694], [8.568, 4.463, 22.858], [5.534, 7.13, 19.99], [7.595, 1.724, 17.129], [3.316, 1.877, 23.964], [6.816, 1.878, 23.966], [-0.3, 9.757, 18.765], [5.065, 5.826, 24.339], [8.795, 0.063, 17.481], [8.986, 1.795, 19.521], [1.384, 1.711, 20.208], [3.902, 2.186, 19.58], [6.919, 8.718, 20.06], [-0.188, 8.6, 22.582], [8.569, 3.021, 24.388], [3.316, 8.599, 22.579], [-0.32, 1.554, 17.211], [2.121, 2.945, 17.384], [3.32, 5.878, 22.38], [3.179, 5.049, 18.676], [1.521, 4.585, 20.791], [6.81, 8.598, 22.581], [8.561, 9.712, 22.865], [6.814, 5.879, 22.38], [8.562, 0.578, 24.338], [1.561, 9.722, 20.714], [1.494, 8.622, 18.706], [5.064, 9.716, 22.868], [6.821, 3.349, 22.572], [1.565, 3.019, 24.382], [-0.254, 0.514, 20.319], [0.097, 4.385, 18.653], [2.2, 3.288, 19.335], [5.084, 9.956, 20.638], [-0.183, 5.88, 22.379], [5.069, 4.466, 22.857], [5.065, 0.581, 24.345], [-0.187, 7.122, 23.968], [8.464, 9.843, 20.816], [3.315, 7.124, 23.968], [9.179, 9.285, 16.066], [8.56, 8.267, 24.393], [5.104, 4.686, 20.742], [-0.089, 5.688, 20.206], [1.389, 9.524, 16.482], [6.896, 5.505, 20.162], [-0.185, 1.876, 23.962], [1.564, 5.824, 24.335], [3.319, 3.348, 22.57], [1.564, 0.577, 24.335], [-0.188, 0.629, 22.379], [3.475, 0.937, 15.837], [3.23, 0.406, 20.2], [6.811, 7.123, 23.969], [8.14, 7.104, 19.761], [8.96, 3.176, 17.921], [1.564, 9.711, 22.863], [0.335, 8.003, 15.738], [3.545, 6.383, 20.078], [2.234, 7.046, 15.58], [8.666, 4.684, 20.818], [9.368, 6.584, 15.251], [1.389, 7.073, 20.131], [3.322, 0.629, 22.381], [1.564, 8.266, 24.391], [1.677, 1.08, 16.509], [9.031, 4.503, 13.559], [6.812, 0.629, 22.382], [-0.183, 3.349, 22.568], [5.062, 8.27, 24.397], [1.568, 4.463, 22.857], [8.565, 5.826, 24.337], [5.067, 3.023, 24.383], [2.329, 2.35, 12.633], [3.722, 4.013, 11.067], [6.506, 1.943, 20.216], [7.152, 9.514, 18.299], [3.333, 7.805, 18.67], [9.395, 5.44, 11.299], [2.258, 5.882, 13.785], [6.045, 3.983, 15.061], [7.967, 2.324, 14.476], [0.563, 7.127, 17.558], [4.872, 2.683, 16.914], [1.913, 5.313, 16.862], [7.283, 4.237, 18.623], [7.354, 7.332, 16.483], [6.298, 9.145, 14.453], [4.065, 8.921, 16.061], [2.617, -0.064, 18.402]]}, "run_times": ["melt and quench of 2 cells with the learned potential PET-MAD, 64 runs (161 atoms): 2,278 to 5,481 s each on 4 vCPUs (AMD EPYC, Intel Xeon).", "r²SCAN relaxation in VASP, 127 runs (161 atoms): 1,347 to 9,140 s each on 16 vCPUs (AMD EPYC, Intel Xeon).", "HSE06 single point in VASP, 4 runs (161 atoms): 1,898 to 2,344 s each on 16 vCPUs (AMD EPYC)."]}